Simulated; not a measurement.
{"formula": "Rb2PtC2", "space_group": "P-3m1", "property": "band gap under pressure", "method": {"name": "r²SCAN, from cells of slightly less and more volume with the shape and atoms relaxed, at 0 K", "program": "dft", "known_error": "In our tests of r²SCAN on nine mostly stiff crystals without moments, the gap's dE/d ln V was on average 1.0 eV from the measured one and its dE/dP 7 meV per GPa, though a soft crystal's error per GPa can be many times that."}, "notes": ["The slopes leave out spin–orbit coupling, which can change them.", "The remaining notes are on the crystal's structure and ground state.", "In an intermetallic compound, boride, carbide or silicide of a transition metal, the gap in r²SCAN can be too wide as well as too narrow.", "With spin–orbit coupling a gap in r²SCAN is usually too narrow, so it needn't be nearer the real one than the gap without."], "values": {"gap_slope_with_pressure_meV_per_GPa": 37.0, "gap_slope_with_log_volume_eV": -1.04, "least_direct_gap_slope_with_log_volume_eV": -1.02, "hydrostatic_bulk_modulus_GPa": 28.2}, "structure": {"cell": {"a": 5.397, "c": 5.207}, "sites": [["Rb", "2d", "1/3", "2/3", 0.281], ["Pt", "1a", 0, 0, 0], ["C", "2c", 0, 0, 0.3784]], "relaxed_in": "r²SCAN", "starting_structure": "a measured one from the Crystallography Open Database"}, "ground_state": {"method": "r²SCAN", "program": "dft", "energy_above_hull_meV_per_atom": 0, "band_gap_eV": 1.24, "band_gap_with_spin_orbit_eV": 0.92, "magnetic_order": "none"}, "notes_on_the_results": {"notes": ["With 2% less and more volume (steps of 0.02 in ln V), and the shape and atoms relaxed, the pressure changes by +0.59 and −0.54 GPa, which is a bulk modulus of 28.2 GPa. Each 1% of volume changes a by 0.47% and c by 0.06%.", "The r²SCAN gap changes by +21 meV when squeezed and by −21 meV when stretched, so dE/d ln V is −1.04 eV and dE/dP is 37.0 meV per GPa.", "The least direct gap changes by +21 meV when squeezed and by −20 meV when stretched, so its dE/d ln V is −1.02 eV and its dE/dP is 36.1 meV per GPa."]}, "run_times": {"this_property": ["r²SCAN relaxation in a fixed cell, 5 runs (5 atoms, 336 k-points): from 9 s (1 step) to 16 s (3 steps) on 4 vCPUs (AMD EPYC), summing to 63 s.", "r²SCAN single point with band energies, 3 runs (5 atoms, 5×5×5 k-mesh): from 8 s (bands at 25 k-points) to 14 s (bands at 41 k-points) on 4 vCPUs (AMD EPYC), summing to 36 s.", "Together these used 6.6 vCPU-minutes."]}}